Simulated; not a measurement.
{"title": "GaCH₃(g) → GaCH₃*, on Si(001)-2×1, with its top layer of Ge", "sort": "adsorption of a growth species", "process": "epitaxy on Si from the vapour, or its doping, pretreatment or contamination", "equation": "GaCH₃(g) → GaCH₃*", "surface": "Si(001)-2×1, with its top layer of Ge: rows of dimers, eight to a cell. It is clean. In the equation, * marks a group on the surface.", "molecules": ["monomethylgallium"], "series": [{"series": "adsorption of a growth species, as the reaction changes (crystal: Si; face: (001)-2×1; cover: none; top layers: with its top layer of Ge)", "what_changes": "the reaction", "here": "GaCH₃(g) → GaCH₃*"}, {"series": "adsorption of a growth species, as the top layers change (reaction: GaCH₃(g) → GaCH₃*; crystal: Si; face: (001)-2×1; cover: none)", "what_changes": "the top layers", "here": "with its top layer of Ge"}], "method": {"slab": "The slab has 7 atomic layers, and was built at the bulk's r²SCAN+rVV10 lattice constants. Its lowest two layers are held, as is the underside's ending of H. The top's reconstruction and cover were chosen, and weren't tested against others. For this record DFT relaxed all but the 64 held atoms of the slab's 144 (Ge₁₆Si₉₆H₃₂), in a periodic cell of 15.37 by 15.37 Å at 90° (2.36 nm²) that is 25 Å high. Any DFT that went into making the slab beforehand, as for its lattice constants, was done in our DFT code, another plane-wave PAW code.", "dft": "Plane-wave PAW DFT in VASP 6.6.1, with a cutoff of 500 eV, the single k-point (0.25, 0.25), Gaussian smearing of 0.02 eV and a dipole correction. Each gas is one molecule in a box, at the same cutoff. The PAW datasets are VASP's C_GW_new, Ga_d, Ge_d, H_GW and Si, whose projectors are applied in real space on slabs. Structures were converged on r²SCAN+rVV10's own forces, to 0.03 eV/Å unless a doubt says otherwise, by our optimiser, in which a learned potential only chooses the next point. Each energy is then a single point from a fresh start, with its total moment held at a whole number. Where a closed shell on a slab had orbitals that polarise easily, or a narrow gap, a start with opposed moments was tried too, and a triplet if that won, if the gap was narrow or, in r²SCAN+rVV10, if one atom had filled and empty levels close together. A molecule with a small gap was tried at other total moments. Other methods began from r²SCAN+rVV10's moments, and on a slab kept an open shell's total. The lowest state is given, and that search can miss a lower one. The values in HSE06-D3(BJ), rev-vdW-DF2 and RPBE are such single points on r²SCAN+rVV10's structures, and not those methods' own minima or saddles. RPBE has no dispersion term, so can put a state that dispersion binds, as it does a large adsorbed molecule, far too high. Short launches in RPBE start each run, seed its spins, and print the charges of r²SCAN+rVV10's orbitals, which they then hold still. Their energies and forces, of which VASP can warn, aren't used.", "search": "Where a state's sites or forms were searched, that was done with the potential PET-MAD (PET-MAD-S 1.6, learned from r²SCAN without spin), with D3(BJ) added. DFT relaxed the lowest few, and its lowest is given, passing over any that were seen to have split or swapped atoms. A lower form may exist."}, "known_errors": ["This sort of step hasn't been checked against measurements. Where 17 of our saddles' energies from the gas were set against experiments, mostly for small molecules on silicon and metals, r²SCAN+rVV10 was off by 0.38 eV on average (70% of their mean size), and too low in 16. On the same structures the error was 0.30 eV (55%) in rev-vdW-DF2, 0.28 eV (51%) in RPBE. These checks, and any counts of repeated searches, are from calculations in our DFT code, another code. On our DFT code's structures for 81 cases, VASP's barriers and energies differed from that code's by a mean 0.016 eV in r²SCAN+rVV10 (1.4% of their mean size), by 0.009 eV or less in HSE06-D3(BJ) and RPBE (under 1%), and by 0.031 eV in rev-vdW-DF2 (3%). In the 38 quickest of 64 cases that were repeated whole, r²SCAN+rVV10's values differed by a median 0.013 eV (1%). But three of those searches ended with another path or site, and had values up to fourfold, or 1.5 eV, apart.", "In our DFT code, a finer k-mesh moved barriers and reaction energies by under 0.01 eV on average (under 1%), and by 0.17 eV at most.", "Energies are electronic ones, extrapolated to no smearing, with no zero-point, thermal or entropy terms and no spin–orbit coupling. They hold for this slab and coverage, and the slab's size wasn't varied for this case."], "values": [{"quantity": "adsorption energy", "definition": "The energy with the molecule in the lowest place that was found, less that of the surface and the molecule apart, so it's negative where it binds. No path from the gas was calculated.", "eV": {"r²SCAN+rVV10": -2.3, "HSE06-D3(BJ)": -2.23, "rev-vdW-DF2": -1.91, "RPBE": -1.29}, "agreement": "The slab's 3 methods with dispersion agree on the sign, and span 0.39 eV, or 17% of r²SCAN+rVV10's value. RPBE, without dispersion, has the same sign as r²SCAN+rVV10."}], "notes": ["HSE06-D3(BJ)'s exact exchange is on VASP's coarser grid (PRECFOCK = Fast). "], "states": {"about": "All of these are r²SCAN+rVV10's, unless a key names another method. An atom's number is its place in the cell, and a bonded neighbour is any atom within about 1.3 times the sum of the covalent radii, which at a saddle can be a mere contact. A slab's gap and edges are those of the whole thin slab at its k-points, surface states and underside included, so they aren't the material's own. Those points omit Γ, so they can overstate even the slab's gap, and serve only to compare states. Where a molecule has no bound empty level, its LUMO is a state of its box. The dipole is the whole cell's, and is positive where its positive end is on top. Bader's charges are left out where their basins were doubtful, and on a slab with covalent bonds between like atoms, where their signs can mislead. Hirshfeld's are on another scale, and are usually several times smaller. ", "each": [{"state": "the surface", "formula": "Ge₁₆Si₉₆H₃₂", "forms_relaxed_by_dft": 2, "gap_eV": {"r²SCAN+rVV10": 0.88, "HSE06-D3(BJ)": 1.27}, "band_edges_from_the_vacuum_eV": {"r²SCAN+rVV10": {"highest_filled": -5.35, "lowest_empty": -4.47}, "HSE06-D3(BJ)": {"highest_filled": -5.48, "lowest_empty": -4.21}}, "dipole_e_Å": -0.06}, {"state": "GaCH₃ in the gas", "formula": "GaCH₃", "bonded_neighbours_Å": {"Ga1": "C2 2.02", "C2": "H5 1.10, H3 1.10, H4 1.10, Ga1 2.02"}, "hirshfeld_charges_e": {"Ga1": 0.22, "C2": -0.29}, "homo_lumo_gap_eV": {"r²SCAN+rVV10": 3.08, "HSE06-D3(BJ)": 3.62}}, {"state": "GaCH₃ on the surface", "formula": "GaGe₁₆Si₉₆CH₃₅", "forms_relaxed_by_dft": 8, "bonded_neighbours_Å": {"Ga145": "C146 1.97, Ge16 2.45, Ge12 2.56, Si28 2.89", "C146": "H148 1.09, H149 1.09, H147 1.09, Ga145 1.97"}, "hirshfeld_charges_e": {"Ga145": 0.27, "C146": -0.22}, "gap_eV": {"r²SCAN+rVV10": 0.82, "HSE06-D3(BJ)": 1.17}, "band_edges_from_the_vacuum_eV": {"r²SCAN+rVV10": {"highest_filled": -5.12, "lowest_empty": -4.3}, "HSE06-D3(BJ)": {"highest_filled": -5.22, "lowest_empty": -4.05}}, "dipole_e_Å": 0.15, "positions_Å": "Ge12 10.90 7.79 15.15; Ge16 10.77 11.44 15.02; Si28 11.40 9.59 13.58; Ga145 11.89 9.78 16.43; C146 13.55 9.31 17.37; H147 14.12 8.60 16.75; H148 14.16 10.19 17.57; H149 13.29 8.82 18.30"}]}, "run_times": ["relaxations with the learned potential PET-MAD and D3(BJ) (149 atoms): 401 s on 8 vCPUs (AMD EPYC).", "r²SCAN+rVV10 relaxation in VASP, with the learned potential PET-MAD choosing the steps, 10 runs (144 to 149 atoms): 1,054 to 5,184 s each on 32 vCPUs (AMD EPYC).", "r²SCAN+rVV10 single point in VASP, after a rough start in RPBE, 10 runs (144 to 149 atoms): 2,160 to 5,476 s each on 32 vCPUs (AMD EPYC, Intel Xeon).", "rev-vdW-DF2 single point in VASP, after a rough start in RPBE, 2 runs (144 to 149 atoms): 1,470 to 2,514 s each on 16 vCPUs (AMD EPYC, Intel Xeon).", "RPBE single point in VASP, after a rough start in RPBE, 2 runs (144 to 149 atoms): 395 to 1,846 s each on 16 vCPUs (AMD EPYC).", "HSE06-D3(BJ) single point in VASP, after a rough start in RPBE, 2 runs (144 to 149 atoms): 1,456 to 2,064 s each on 32 vCPUs (AMD EPYC, Intel Xeon).", "r²SCAN+rVV10 relaxation of a molecule in VASP, with the learned potential PET-MAD choosing the steps (5 atoms): 1,376 s on 8 vCPUs (AMD EPYC).", "r²SCAN+rVV10 single point of a molecule in VASP, after a rough start in RPBE (5 atoms): 331 s on 8 vCPUs (AMD EPYC).", "rev-vdW-DF2 single point of a molecule in VASP, after a rough start in RPBE (5 atoms): 234 s on 8 vCPUs (AMD EPYC).", "RPBE single point of a molecule in VASP, after a rough start in RPBE (5 atoms): 148 s on 8 vCPUs (AMD EPYC).", "HSE06-D3(BJ) single point of a molecule in VASP, after a rough start in RPBE (5 atoms): 182 s on 8 vCPUs (AMD EPYC)."]}